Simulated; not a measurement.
{"formula": "Rb2LiVS4", "space_group": "Fddd", "property": "electric field gradients and quadrupole couplings", "method": {"name": "r²SCAN+rVV10", "program": "dft", "known_error": "In our tests on 74 crystals, 83 quadrupole couplings of various elements lay typically 10% from the measured ones, and within 25% four times in five, though small ones can be far off."}, "notes": ["The gradients are for atoms at rest. Vzz is the tensor's principal value of largest size. A coupling is the size of eQVzz/h, for the isotope's tabulated quadrupole moment Q (Stone, IAEA, INDC(NDS)-0833, 2021).", "The remaining notes are on the crystal's structure and ground state.", "The gap in r²SCAN+rVV10 is typically 20 to 30% too narrow, by our tests."], "structure": {"origin_choice": 2, "cell": {"a": 5.786, "b": 13.011, "c": 23.057}, "sites": [["Rb", "16g", 0.125, 0.125, 0.4463], ["Li", "8a", 0.125, 0.125, 0.125], ["V", "8b", 0.125, 0.125, 0.625], ["S", "32h", 0.0923, 0.28, 0.9283]], "relaxed_in": "r²SCAN+rVV10", "starting_structure": "a measured one from the Crystallography Open Database"}, "values": {"sites": {"Rb": {"Vzz_1e21_V_per_m2": 1.84, "asymmetry": 0.07, "isotope": "87Rb", "quadrupole_coupling_size_MHz": 5.94, "highest_NQR_line_MHz": 2.97}, "Li": {"Vzz_1e21_V_per_m2": -0.052, "asymmetry": 0.44, "isotope": "7Li", "quadrupole_coupling_size_MHz": 0.05, "highest_NQR_line_MHz": 0.026}, "V": {"Vzz_1e21_V_per_m2": 0.57, "asymmetry": 0.3, "Vzz_axis": "along c", "isotope": "51V", "quadrupole_coupling_size_MHz": 0.717, "highest_NQR_line_MHz": 0.152}, "S": {"Vzz_1e21_V_per_m2": 1.34, "asymmetry": 0.28, "isotope": "33S", "quadrupole_coupling_size_MHz": 2.24, "highest_NQR_line_MHz": 1.14}}}, "ground_state": {"method": "r²SCAN+rVV10", "program": "dft", "energy_above_hull_meV_per_atom": 0, "magnetic_order": "none"}, "notes_on_the_results": {"notes": ["By Löwdin's projections, V's d orbitals hold 3.75 electrons, and dxy + dx²−y² − (dxz + dyz)/2 − dz² is +0.02, with z along the axis of Vzz. These counts move charge from anions to cations, so they compare only between sites with like neighbours, and to about 0.03 electron. A positive imbalance makes Vzz more positive, but uneven p orbitals, which aren't counted, often outweigh it."]}, "run_times": {"this_property": ["r²SCAN+rVV10 single point with electric field gradients (16 atoms, 120 k-points): 11 s on 16 vCPUs (AMD EPYC).", "r²SCAN+rVV10 single point (16 atoms, 120 k-points): 17 s on 16 vCPUs (AMD EPYC).", "Together these used 7.5 vCPU-minutes."]}}